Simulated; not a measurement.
{"formula": "Cu2ZnSnSe4", "space_group": "I-42m", "property": "electron–phonon coupling and superconductivity", "method": {"name": "An attempt at harmonic phonons and their coupling to the electrons by linear response in PBEsol, with spin–orbit coupling, and then at the isotropic Eliashberg equations, with an assumed μ* of 0.13, the conventional value (arXiv:cond-mat/9604124), which we take at the phonons' root mean square energy", "program": "dft", "known_error": "In our tests on 11 heavy superconductors it gave 0.4 to 3.4 times the measured transition temperatures, and typically 0.8 times. Those runs had passed the checks that this one failed."}, "notes": ["The second relaxation has no spin–orbit coupling.", "It's in PBEsol since we don't run r²SCAN's linear response with spin–orbit coupling.", "The remaining notes are on the crystal's structure and ground state.", "r²SCAN puts Cu's and Ag's filled d levels too high, so such a compound's gap is typically 0.6 to 1.1 eV too narrow, and can close."], "caution": "Some of these results are doubtful; see the notes after them.", "structure": {"cell": {"a": 5.69, "c": 11.417}, "sites": [["Cu", "4d", 0, 0.5, 0.25], ["Zn", "2a", 0, 0, 0], ["Sn", "2b", 0, 0, 0.5], ["Se", "8i", 0.2411, 0.2411, 0.1342]], "relaxed_in": "r²SCAN", "starting_structure": "a calculated one from the Materials Project"}, "values": {"electron_phonon_coupling_lambda": null, "superconducting_temperature_K": null}, "ground_state": {"method": "r²SCAN", "program": "dft", "energy_above_hull_meV_per_atom": 9, "magnetic_order": "none"}, "notes_on_the_results": {"notes": ["No value is given. It is a semimetal or a poor metal, with a plasma energy of 0.4 eV in PBEsol, whose few carriers depend too much on the functional and the mesh. There were 2 runs, in which the phonons' mesh, the k-points and the Fermi surface's mesh stood for supercells of the following widths. At 11, 34 and 90 Å, some phonons came out imaginary between the calculated wavevectors. At 16, 32 and 96 Å, the plasma energy was too low, and λ was 0.026.", "The run's numbers follow all the same. They may be far off.", "The DFT code relaxed the crystal again in PBEsol, where its volume is 2.0% smaller. Linear response gave its harmonic phonons and their coupling to the electrons, with spin–orbit coupling, on a mesh that stands for a supercell 16 Å wide. The electrons' smearing of 0.4 eV, with which the phonons were calculated, can hide a weak charge-density wave. For the sums over the Fermi surface, the phonons and their coupling were interpolated onto a much denser mesh.", "Coupling: λ = 0.03, with 0.03 states per eV per atom at PBEsol's Fermi level. The phonons that couple have a logarithmic mean of 10.1 meV and a root mean square of 15.9 meV, so λ⟨ω²⟩ = 6 meV². That product goes inversely as the mass of the atoms that move, so it weighs light atoms most, and compares the strength of scattering only between crystals of like masses. The highest phonon is 29.3 meV.", "Phonons under 16.9 meV give half of λ. By wavevector, the 2% of the zone that couples most strongly gives half. The three lowest of the 24 branches give 32%. By the atoms that move, Cu gives 0.01, Zn gives 0.00, Sn gives 0.00 and Se gives 0.01.", "Transition: the isotropic Eliashberg equations give none down to 0.1 K with an assumed repulsion of μ* = 0.13, or even 0.10.", "The coupling makes the electrons 1 + λ = 1.03 times as heavy, and with that their heat capacity over the temperature is γ = 0.63 mJ/(mol K²) per formula unit. The bands alone give a plasma energy of E = 0.4 eV and a Fermi speed of v = 0.20 × 10⁶ m/s, in the mean over directions. With no isotropic transition, no gap, penetration depth or coherence length is given.", "With an eighth of the points on the mesh for the Fermi surface, λ comes out 35% lower. That is usually mostly the coarser mesh's own error, and no error bar. The full mesh's density of states is within 3% of the converged one. These numbers are from the run at 16, 32 and 96 Å. At q = (0.5, 0, 0.5) in the reciprocal axes of the cell that is given, where a distortion would double the primitive cell, the phonons are merely interpolated, so an instability there could be missed. The usual correction of the interpolated phonons, from a finer mesh of k-points, couldn't be had, so they are interpolated plainly, which can put λ a fifth or more off."]}, "run_times": {"this_property": ["PBEsol single point, 2 runs (8 atoms): 9 s (75 k-points) and 34 s (600 k-points) on 4 vCPUs (AMD EPYC).", "PBEsol relaxation (8 atoms, 200 k-points, 5 steps): 29 s on 4 vCPUs (AMD EPYC).", "PBEsol+SOC DFPT electron–phonon coupling with its ground state, Boltzmann resistivity and Eliashberg equations, stopped early after an imaginary phonon (8 atoms, 243 k-points, 9-point q-mesh): 4.9 h on 60 vCPUs (AMD EPYC).", "PBEsol+SOC DFPT electron–phonon coupling with its ground state, Boltzmann resistivity and Eliashberg equations (8 atoms, 128 k-points, 16-point q-mesh, 3,456-point fine k- and q-mesh): 17 h on 60 vCPUs (Intel Xeon).", "Together these used 1311 vCPU-hours."]}}